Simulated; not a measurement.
{"formula": "Hf5Al3", "space_group": "P6_3/mcm", "property": "core-level shift in X-ray photoemission", "of": {"line": "Hf 4f", "reference": "hafnium, in space group 194"}, "method": {"name": "r²SCAN without spin–orbit coupling, with a core electron lifted to the Fermi level on one atom in a supercell of 96 atoms, and the valence electrons relaxed (ΔSCF). Our own script subtracts the reference crystal's result", "program": "VASP 6.6.1", "known_error": "Our only tests on magnets were ten lines of Fe, Co, Ni, NiO, Co₃Sn₂S₂, CuBi₂O₄ and VN (to which r²SCAN gives moments), of which divalent Cu's lay 1.5 eV below the measured one, and the others from 0.7 below to 0.4 above, while in ionic oxides without moments most lines were about 1 eV too high."}, "notes": ["The sites of Hf are numbered as the structure lists them, and a value without a site is the mean over its atoms.", "A positive shift is a higher binding energy than the reference's. The initial-state part is from the level's depth in the ground state, and the screening part is positive where the hole is screened less well than in the reference. Satellites, vibrations and surfaces are left out.", "The level's depth is from the crystal's own cell, and the screening part from two runs of the supercell with the same settings, with the hole and without. There the hole's atom is a species of its own, and the others may have softer PAW files.", "The reference was calculated at its measured structure."], "caution": "The crystal's structure or ground state is in some doubt; see the notes after the results.", "values": {"binding_energy_from_the_fermi_level_eV": 13.92, "binding_energy_shift_eV": -0.28, "initial_state_part_eV": -0.26, "screening_part_eV": -0.02, "binding_energy_from_the_fermi_level_by_site_eV": {"Hf1": 13.57, "Hf2": 14.15}, "binding_energy_shift_by_site_eV": {"Hf1": -0.63, "Hf2": -0.05}, "initial_state_part_by_site_eV": {"Hf1": -0.56, "Hf2": -0.05}, "screening_part_by_site_eV": {"Hf1": -0.07, "Hf2": 0.01}, "counted_from": "the Fermi level", "reference_counted_from": "the Fermi level"}, "structure": {"cell": {"a": 8.088, "c": 5.683}, "sites": [["Hf", "4d", "1/3", "2/3", 0], ["Hf", "6g", 0.239, 0, 0.25], ["Al", "6g", 0.6037, 0, 0.25]], "relaxed_in": "r²SCAN", "starting_structure": "a calculated one from the Materials Project"}, "ground_state": {"method": "r²SCAN", "program": "our DFT code", "energy_above_hull_meV_per_atom": 49, "magnetic_order": "ferromagnetic", "kind_of_order_is_decided_in_this_method": false}, "notes_on_the_results": {"notes": ["The spins were started in the crystal's ferromagnetic order. The reference, hafnium, is calculated with no moments allowed, so any shift includes what the moments themselves do.", "The remaining notes are on the crystal's structure and ground state.", "Learned potentials relaxed some other structures of this formula and put them higher, and DFT didn't calculate them, so one may still be lower.", "The magnetic order is undecided, since the lowest states are too close to rank with confidence. DFT often gives a metal weak moments that the real one lacks, so this one's may not be real."]}, "run_times": {"this_property": ["VASP, r²SCAN ground state with its core levels, 2 runs: 29 s (2 atoms, 5,733 k-points) and 11 min (16 atoms, 324 k-points, spin-polarised) on 16 vCPUs (AMD EPYC).", "VASP, r²SCAN ΔSCF core-level binding energy from a ground state and a core-hole run, 3 runs: from 8.0 min (36 atoms, 48 k-points) to 1.8 h (96 atoms, 3×3×3 k-mesh, spin-polarised) on 16 vCPUs, summing to 3.5 h.", "Together these used 58 vCPU-hours.", "Its runs, timed or not, include those on its reference."]}}